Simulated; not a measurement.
{"formula": "Na2MgCo3O8", "space_group": "C2/m", "property": "refractive index and optical absorption", "method": {"name": "r²SCAN+U by independent particles, moved to HSE06's gap, without excitons, local fields, phonons or spin–orbit coupling", "program": "dft", "known_error": "We have no test on magnets, and in our tests on 54 other crystals with direct gaps over 1.2 eV, it missed the refractive index measured below the gap by 3% on average."}, "notes": ["In a magnet one shift for all transitions is crude, and those within an ion's own shell, which colour many such crystals, are missing.", "The onsets share the error of HSE06's gap. In our tests on 44 magnetic insulators of 3d metals, HSE06 missed the measured gap, mostly an edge of absorption, by 0.7 eV on average, and was usually too wide.", "Coordinates of k are in the reciprocal axes of the conventional cell.", "The remaining notes are on the crystal's structure and ground state.", "In our tests on oxides, the gap in r²SCAN with a U missed measured ones by 0.5 eV on average, and was about as often too wide as too narrow.", "r²SCAN+U can choose the wrong magnetic order, or give one to a crystal that really has none."], "caution": "The crystal's structure or ground state is in some doubt; see the notes after the results.", "structure": {"cell": {"a": 9.837, "b": 5.733, "c": 6.367, "beta": 121}, "sites": [["Na", "2a", 0, 0, 0], ["Na", "2b", 0, 0.5, 0], ["Mg", "2c", 0, 0, 0.5], ["Co", "2d", 0, 0.5, 0.5], ["Co", "4f", 0.25, 0.25, 0.5], ["O", "4i", 0.2373, 0, 0.6751], ["O", "4i", 0.2718, 0, 0.3183], ["O", "8j", 0.0294, 0.2666, 0.3203]], "relaxed_in": "r²SCAN+U (U = 2.3 eV on Co)", "starting_structure": "a calculated one, made by putting other elements into a structure from the Materials Project or the Crystallography Open Database and relaxing it with the learned potential PET-OMat"}, "values": {"refractive_index_at_long_wavelengths": 2.35, "electronic_permittivity": 5.5, "refractive_index_at_589_nm": 2.56, "refractive_index_at_589_nm_by_polarisation": {"nearly perpendicular to the ab plane": 2.19, "at 3° from a": 2.68, "along b": 2.76}, "birefringence_at_long_wavelengths": 0.443, "birefringence_at_589_nm": 0.567, "abbe_number": 7.5, "onset_of_direct_absorption_at_1_per_μm_eV": 3.03, "onset_above_band_gap_eV": 0.18, "onset_of_direct_absorption_at_10_per_μm_eV": 3.22, "direct_absorption_at_589_nm_per_μm": 0, "efficiency_of_an_ideal_solar_cell_0.5_μm_thick_by_direct_absorption_percent": 4.1}, "ground_state": {"method": "r²SCAN+U", "program": "dft", "energy_above_hull_meV_per_atom": 49, "magnetic_order": "ferrimagnetic", "kind_of_order_is_decided_in_this_method": false}, "notes_on_the_results": {"notes": ["Every transition is moved up by 1.07 eV, which makes the least direct gap 2.89 eV, as in HSE06. The band gap in HSE06 is 2.84 eV, and without a phonon or the flip of a spin nothing is absorbed between the two.", "The transition across r²SCAN+U's least direct gap, at the zone-boundary point k = (0.5, 0.5, −0.5), is forbidden or nearly so: its Kane energy 2|p|²/m is under 0.01 eV. The first transition at that point whose mean Kane energy is 1 eV or more lies 0.58 eV higher.", "Some polarisation reaches 1 per μm at 3.00 eV, and at 3.09 eV all of them do, a spread of 0.09 eV. The first polarisation lies at 29° from a and the last at 46° from c, 77° apart.", "Up to 10 eV, the mean ε₂, smoothed by 0.1 eV, has peaks of 9.8 at 4.1 eV and 2.6 at 7.7 eV.", "Sunlight (AM1.5G) offers 2.8 mA/cm² above the band gap of 2.84 eV, of which a film 500 nm thick on a mirror, with no reflection at its front, absorbs 1.8. With only the radiative loss of a perfect absorber with that gap, a film's efficiency would be 4.1%.", "The remaining notes are on the crystal's structure and ground state.", "The magnetic order is undecided, since the lowest states are too close to rank with confidence.", "The gap depends on the order: in r²SCAN+U and on the same k-points, another state, with opposed spins and no net moment, has a gap that is 0.15 eV wider."]}, "run_times": {"this_property": ["HSE06 single point with band energies (14 atoms, 60 k-points, bands at 8 k-points, spin-polarised): 34 s on 16 vCPUs (AMD EPYC).", "r²SCAN+U single point with independent-particle optics (14 atoms, 288 k-points, 116 bands, k·p interpolation between the k-points, spin-polarised): 2.1 min on 16 vCPUs (Intel Xeon).", "r²SCAN+U single point with independent-particle optics (14 atoms, 288 k-points, 1 k-point for the optics, 35 empty bands, spin-polarised): 2.8 min on 16 vCPUs (Intel Xeon).", "Together these used 88 vCPU-minutes."]}}